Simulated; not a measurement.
{"material": "amorphous Ga₂O₃", "defect": "Zr in place of Ga", "method": "These results are calculated by density functional theory, in the hybrid HSE06 unless a key names another functional. The film is modelled by 6 periodic cells, with no surface, which were chosen from 8 for a low energy and a wide gap. First the learned potential PET-MAD-S 1.6 quenched them from the melt at about 50 K/ps, with springs to keep hot anions from pairing. r²SCAN then aged each by keeping whichever of over 100 local disturbances lowered it, and r²SCAN+rVV10 relaxed it to zero stress. Plain r²SCAN then relaxed its atoms once more. Each site is a random Ga atom of a cell. The film only relaxes about the defect, and isn't melted or annealed with it, so an impurity that was there during growth may be bonded otherwise. Our plane-wave PAW DFT code relaxed each charge at fixed volume and spin, first in r²SCAN (500 eV) from distorted starts and from the neighbouring charges' structures, and then in HSE06 (450 eV) from the best of those, at the k-point (¼, ¼, ¼), with Γ too for the band edges. Spin–orbit coupling and zero-point motion are left out. Charged cells have Kumagai and Oba's correction, and vertical levels that of Gake et al., both in our own code, with the film's dielectric constants from perturbation theory in r²SCAN, at Γ in one to three of its cells.", "known_error": "In our tests, mostly on vacancies, H and main-group guests in oxides and nitrides, a site's thermodynamic level in HSE06 moved by 0.05 eV in VASP at the same structures (root mean square), by 0.2 in a cell four times as large, and by 0.2 with 60% more starts, which moved a mean of six sites by 0.1. Most hardly moved, and a few by 1 eV or more. Those starts moved HSE06's vertical levels by 0.4 eV, and formation energies in both HSE06 and r²SCAN by 0.2, apart from two sites in Si₃N₄. Where we compared them, HSE06's gaps of such cells lay from about 1.5 eV under measured ones (SiO₂ and AlN) to about 1 over (Nb₂O₅), so whether a level near an edge is in a real film's gap isn't settled.", "check_against_measurements": "In HSE06, eleven vertical levels in amorphous oxides were 0.9 eV from measured absorption, photoemission and detrapping energies (root mean square), which misses our bar of 0.6, though an absorption also has the attraction that these leave out. The error in a change was 1.2 eV, against 2.1 for predicting none. HSE06's thermodynamic levels in two silicate glasses failed against redox potentials in melts: under 80% of pairs were in order, and changes were worse than predicting none. A melt compensates each charge and these cells don't, and the errors follow the defect's charge, by about 1 eV for each unit.", "definitions": "A level is the Fermi level at which two relaxed charges are equal in energy, whatever barrier lies between them. A vertical level keeps the atoms of its first charge, and has no attraction between electron and hole. Each method's edges are its own highest filled and lowest empty levels of the same cell with nothing added. They can be tail states, and they and the film's own traps can lie on the miscoordinated atoms that a fast quench leaves. U is the level at which a charge gains an electron less that at which it loses one. It is given only at sites where every carrier is on or beside the defect, and the spin on the Zr changes in both steps with no bond between anions made or broken, so its mean needn't be the difference of the mean levels. A carrier counts as spread if under about half of it lies in a sphere of 15 atoms' volume. So small a cell can't hold a shallow, hydrogen-like state. A state with no unpaired electron is spin-restricted. Each method has its own state of each charge, which is the lowest that it found, except that one with a spread carrier has to be 0.7 eV lower to count, and one with a carrier trapped elsewhere 0.5 eV. Charges that weren't tried can be lower, as the film itself can trap further carriers. A bond is any contact within 0.45 Å of the covalent radii's sum that no third atom bridges at over 80°. Formation energies have the Fermi level at the method's own valence edge, and exchange atoms with ω-Zr and α-Ga. They leave out what the glass itself gained, where undoing the defect shows a gain. If the Zr held all the change, its formal valence would be the charge plus 3. An atom's spin or share is that in its Voronoi cell.", "charges_tried": ["+1", "0", "−1"], "site": "1 of 6", "place_angstrom": [2.4, 1.36, 5.32], "bonds_of_the_Ga_that_was_there_in_r2scan": "O at 1.92, O at 1.96, O at 1.99, O at 2.01, O at 2.06, O at 2.13 Å", "the_host_cells_atoms_by_number_of_bonds_in_r2scan": {"Ga": {"4": 16, "5": 20, "6": 6}, "O": {"2": 1, "3": 50, "4": 12}}, "structure_before_relaxing_made_from_the_r2scan_host": {"lattice_angstrom": [[11.111, 0.098, 0.059], [0.102, 10.433, 0.263], [0.052, 0.265, 10.515]], "positions_angstrom": {"Ga1": [1.2, 8.9, 10.68], "Ga2": [6.72, 6.31, 1.29], "Ga3": [4.69, 10.46, 4.02], "Ga4": [0.75, 6.71, 3.29], "Ga5": [3.93, 7.1, 3.35], "Ga6": [7.64, 6.76, 4.57], "Ga7": [7.87, 10.58, 6.47], "Ga8": [4.87, 10.24, 7.3], "Ga9": [8.64, 5.41, 9.49], "Ga10": [9.61, 8.95, 4.11], "Ga11": [8.02, 1.93, 9.23], "Ga12": [0.39, 2.63, 6.72], "Ga13": [7.77, 4.08, 3.4], "Ga14": [0.97, 6.97, 7.98], "Ga15": [3.79, 9.96, 0.9], "Ga16": [10.51, 0.43, 1.22], "Ga17": [8.23, 3.24, 6.55], "Ga18": [3.12, 8.26, 6.11], "Ga19": [4.16, 3.68, 3.56], "Ga20": [2.59, 4.76, 1.36], "Ga21": [6.22, 7.37, 7.66], "Ga22": [4.3, 7.14, -0.04], "Ga23": [2.93, 4.66, 9.01], "Ga24": [0.08, 9.61, 6.34], "Ga25": [8.02, 1.29, 3.11], "Ga26": [6.53, 9.09, 2.54], "Ga27": [5.93, 2.19, 5.08], "Ga28": [11.17, 5.56, 0.23], "Ga29": [2.01, 1.66, 2.13], "Ga30": [10.14, 5.52, 5.84], "Ga31": [9.03, 7.78, 7.33], "Ga32": [10.0, 10.26, 9.36], "Ga33": [2.04, 0.91, 8.44], "Ga34": [4.84, 1.81, 9.4], "Ga35": [6.63, 9.51, 9.96], "Ga36": [2.34, 5.07, 5.67], "Ga37": [6.11, 4.3, 9.17], "Ga38": [0.19, 2.93, 9.98], "Ga39": [1.76, 9.59, 3.54], "Ga40": [5.45, 4.99, 6.27], "Ga41": [9.3, 7.79, 1.32], "O42": [0.67, 5.65, 4.84], "O43": [8.42, 4.74, 5.06], "O44": [9.87, 1.63, 9.94], "O45": [1.35, 1.06, 3.73], "O46": [4.57, 8.45, 7.22], "O47": [9.44, 6.3, 0.33], "O48": [6.98, 5.29, 10.53], "O49": [6.32, 3.35, 6.48], "O50": [10.19, 9.11, 7.94], "O51": [9.38, 10.47, 2.79], "O52": [3.31, 0.21, 2.27], "O53": [7.96, 6.62, 8.27], "O54": [5.05, 6.97, 1.65], "O55": [0.92, 10.22, 9.39], "O56": [5.86, 0.36, 5.68], "O57": [6.41, 2.52, 10.02], "O58": [6.35, 0.44, 2.95], "O59": [6.27, 6.57, 5.77], "O60": [1.62, 4.32, 10.32], "O61": [8.36, 1.51, 7.41], "O62": [7.78, 8.47, 3.81], "O63": [10.22, 7.58, 2.89], "O64": [8.16, 10.44, 9.82], "O65": [10.25, 4.5, 9.85], "O66": [0.38, 8.89, 4.62], "O67": [3.64, 5.74, 10.38], "O68": [8.52, 2.85, 2.34], "O69": [0.92, 5.52, 1.83], "O70": [4.03, 4.3, 5.38], "O71": [4.33, 3.49, 8.84], "O72": [3.28, 6.74, 5.17], "O73": [3.1, 8.75, 10.64], "O74": [2.18, 5.53, 7.55], "O75": [7.44, 8.9, 7.27], "O76": [5.54, 0.32, 8.58], "O77": [3.28, 0.93, 7.07], "O78": [2.23, 7.81, 2.95], "O79": [1.09, 9.78, 1.73], "O80": [7.93, 3.86, 8.5], "O81": [5.6, 9.77, 0.94], "O82": [10.49, 6.39, 7.51], "O83": [9.42, 10.05, 5.62], "O84": [0.97, 7.19, 9.83], "O85": [3.13, 3.08, 2.04], "O86": [3.21, 1.14, 9.99], "O87": [0.48, 1.89, 1.13], "O88": [9.24, 7.21, 5.5], "O89": [3.11, 9.82, 5.07], "O90": [5.81, 7.92, 9.49], "O91": [5.99, 3.47, 3.66], "O92": [4.11, 1.82, 4.41], "O93": [7.49, 8.07, 1.14], "O94": [7.46, 5.83, 2.9], "O95": [3.5, 5.32, 2.93], "O96": [1.15, 2.55, 8.43], "O97": [0.75, 0.82, 6.42], "O98": [10.28, 9.09, 0.47], "O99": [5.37, 5.64, 8.01], "O100": [1.76, 3.19, 5.65], "O101": [7.83, 1.84, 4.92], "O102": [1.56, 8.43, 7.06], "O103": [5.03, 8.63, 3.61], "O104": [10.06, 3.75, 6.6], "Zr105": [2.4, 1.36, 5.32]}}, "gap_in_hse06_ev": 3.86, "gap_in_r2scan_ev": 2.68, "levels": [{"charges": "+1/0", "above_valence_edge_in_hse06_ev": null, "below_conduction_edge_in_hse06_ev": null, "notes_on_hse06": ["Here there is no value, as a carrier is spread over the cell at charge 0."]}, {"charges": "0/−1", "above_valence_edge_in_hse06_ev": null, "below_conduction_edge_in_hse06_ev": null, "notes_on_hse06": ["Here there is no value, as a carrier is spread over the cell at charge 0 and −1."]}], "states_in_hse06": [{"charge": "+1", "unpaired_electrons": 0, "lowest_of_the_charges_tried_at_fermi_levels": "throughout the gap", "formation_energy_in_r2scan_ev": -6.09, "correction_included_in_hse06_ev": 0.31, "bonds_of_the_added_Zr": "O at 1.99, O at 2.01, O at 2.09, O at 2.11, O at 2.14, O at 2.23 Å", "unpaired_electrons_tried_in_either_method": [0], "starts": {"HSE06": 1, "r²SCAN": 6}, "largest_force_ev_per_angstrom": 0.018, "relaxed_positions_of_atoms_that_moved_over_0.15_angstrom": {"Ga12": [0.29, 2.64, 6.85], "Ga29": [2.07, 1.61, 2.0], "Ga33": [2.09, 0.91, 8.62], "O77": [3.23, 0.81, 7.17], "O97": [0.61, 0.87, 6.37], "O100": [1.66, 3.28, 5.78]}}, {"charge": "0", "unpaired_electrons": 1, "carriers": "some spread over the cell", "bonds_of_the_added_Zr": "O at 1.99, O at 2.01, O at 2.09, O at 2.11, O at 2.14, O at 2.23 Å", "atoms_with_most_spin": [{"atom": "Ga23", "spin": 0.02, "from_the_added_atom_angstrom": 4.9, "bonds": "O at 1.85, O at 1.86, O at 1.88, O at 1.89 Å"}], "unpaired_electrons_tried_in_either_method": [1], "starts": {"HSE06": 2, "r²SCAN": 7}, "largest_force_ev_per_angstrom": 0.024, "relaxed_positions_of_atoms_that_moved_over_0.15_angstrom": {"Ga12": [0.28, 2.64, 6.86], "Ga29": [2.07, 1.6, 1.98], "Ga33": [2.1, 0.92, 8.62], "O77": [3.23, 0.82, 7.16], "O86": [3.23, 1.17, 10.14], "O97": [0.61, 0.87, 6.36], "O100": [1.65, 3.28, 5.77]}}, {"charge": "−1", "unpaired_electrons": 0, "carriers": "some spread over the cell", "bonds_of_the_added_Zr": "O at 1.99, O at 2.01, O at 2.09, O at 2.11, O at 2.14, O at 2.24 Å", "other_minima": [{"uncorrected_energy_over_this_in_hse06_ev": 0.62, "unpaired_electrons": 2, "carriers": "some trapped elsewhere in the film"}], "unpaired_electrons_tried_in_either_method": [0, 2], "starts": {"HSE06": 4, "r²SCAN": 11}, "largest_force_ev_per_angstrom": 0.022, "relaxed_positions_of_atoms_that_moved_over_0.15_angstrom": {"Ga12": [0.27, 2.63, 6.86], "Ga29": [2.08, 1.59, 1.96], "Ga33": [2.1, 0.92, 8.63], "Ga34": [4.87, 1.81, 9.55], "O77": [3.22, 0.82, 7.16], "O86": [3.22, 1.18, 10.16], "O97": [0.61, 0.87, 6.35], "O100": [1.65, 3.28, 5.77]}}]}